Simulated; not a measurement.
{"material": "amorphous Nb₂O₅", "defect": "interstitial Li", "method": "These results are calculated by density functional theory, in the hybrid HSE06 unless a key names another functional. The film is modelled by 6 periodic cells, with no surface, which were chosen from 8 for a low energy and a wide gap. First the learned potential PET-MAD-S 1.6 quenched them from the melt at about 60 K/ps, with springs to keep hot anions from pairing. r²SCAN then aged each by keeping whichever of over 100 local disturbances lowered it, and r²SCAN+rVV10 relaxed it to zero stress. Plain r²SCAN then relaxed its atoms once more. Each site is a random hollow of a cell. The film only relaxes about the defect, and isn't melted or annealed with it, so an impurity that was there during growth may be bonded otherwise. The search can move the defect by a bond or more, and to another place at each charge. Our plane-wave PAW DFT code relaxed each charge at fixed volume and spin, first in r²SCAN (500 eV) from distorted starts and from the neighbouring charges' structures, and then in HSE06 (450 eV) from the best of those, at Γ. Spin–orbit coupling and zero-point motion are left out. Charged cells have Kumagai and Oba's correction, and vertical levels that of Gake et al., both in our own code, with the film's dielectric constants from perturbation theory in r²SCAN, at Γ in one to three of its cells.", "known_error": "In our tests, mostly on vacancies, H and main-group guests in oxides and nitrides, a site's thermodynamic level in HSE06 moved by 0.05 eV in VASP at the same structures (root mean square), by 0.2 in a cell four times as large, and by 0.2 with 60% more starts, which moved a mean of six sites by 0.1. Most hardly moved, and a few by 1 eV or more. Those starts moved HSE06's vertical levels by 0.4 eV, and formation energies in both HSE06 and r²SCAN by 0.2, apart from two sites in Si₃N₄. Where we compared them, HSE06's gaps of such cells lay from about 1.5 eV under measured ones (SiO₂ and AlN) to about 1 over (Nb₂O₅), so whether a level near an edge is in a real film's gap isn't settled.", "check_against_measurements": "In HSE06, eleven vertical levels in amorphous oxides were 0.9 eV from measured absorption, photoemission and detrapping energies (root mean square), which misses our bar of 0.6, though an absorption also has the attraction that these leave out. The error in a change was 1.2 eV, against 2.1 for predicting none. HSE06's thermodynamic levels in two silicate glasses failed against redox potentials in melts: under 80% of pairs were in order, and changes were worse than predicting none. A melt compensates each charge and these cells don't, and the errors follow the defect's charge, by about 1 eV for each unit.", "warnings": ["Some of these results are doubtful; see the notes after them."], "definitions": "A level is the Fermi level at which two relaxed charges are equal in energy, whatever barrier lies between them. A vertical level keeps the atoms of its first charge, and has no attraction between electron and hole. Each method's edges are its own highest filled and lowest empty levels of the same cell with nothing added. They can be tail states, and they and the film's own traps can lie on the miscoordinated atoms that a fast quench leaves. U is the level at which a charge gains an electron less that at which it loses one. It is given only at sites where every carrier is on or beside the defect, and the spin on the Li changes in both steps with no bond between anions made or broken, so its mean needn't be the difference of the mean levels. A carrier counts as spread if under about half of it lies in a sphere of 15 atoms' volume. So small a cell can't hold a shallow, hydrogen-like state. A state with no unpaired electron is spin-restricted. Each method has its own state of each charge, which is the lowest that it found, except that one with a spread carrier has to be 0.7 eV lower to count, and one with a carrier trapped elsewhere 0.5 eV. Charges that weren't tried can be lower, as the film itself can trap further carriers. A bond is any contact within 0.45 Å of the covalent radii's sum that no third atom bridges at over 80°. Formation energies have the Fermi level at the method's own valence edge, and exchange atoms with bcc Li. They leave out what the glass itself gained, where undoing the defect shows a gain. If the Li held all the change, its formal valence would be the charge.", "charges_tried": ["+1", "0"], "sites": 6, "levels": [{"charges": "+1/0", "above_valence_edge_in_hse06_ev": {"mean": 3.89, "standard_deviation": 0.15, "sites": 6}, "below_conduction_edge_in_hse06_ev": {"mean": 0.42, "standard_deviation": 0.11, "sites": 6}, "above_valence_edge_by_site_in_hse06_ev": [3.76, 3.81, 4.07, 3.94, 4.07, 3.73], "above_valence_edge_where_all_carriers_are_on_or_beside_the_defect_in_hse06_ev": {"mean": 4.07, "sites": 1}, "above_valence_edge_in_r2scan_ev": {"mean": 3.1, "standard_deviation": 0.09, "sites": 6}, "notes_on_hse06": ["At 5 of the 6 sites a carrier lies mainly on the film's atoms beyond the defect's first neighbours at charge 0, in a trap that the film has anyway or that the defect made.", "At 1 of the 6 sites the spin changes on the atoms beside the Li, and hardly on the Li itself."]}], "vertical_levels": [{"from_charge": "0", "to_charge": "+1", "above_valence_edge_in_hse06_ev": {"mean": 3.34, "sites": 1}, "below_conduction_edge_in_hse06_ev": {"mean": 1.0, "sites": 1}, "above_valence_edge_by_site_in_hse06_ev": [null, null, null, null, 3.34, null], "notes_on_hse06": ["At 5 of the 6 sites there is no value, as a carrier lay away from the defect, the orbital nearest the gap wasn't the defect's, the changed state wasn't found on it, or a calculation failed. The mean leaves such sites out."]}], "states_in_hse06": [{"charge": "+1", "sites_where_it_is_the_lowest_of_the_charges_tried_somewhere_in_the_gap": 6, "sites_by_unpaired_electrons": {"0": 6}, "bonds_of_the_added_Li": {"O": {"mean_number": 3.7, "mean_length_angstrom": 2.05}}, "formation_energy_in_r2scan_ev": {"mean": -4.83, "standard_deviation": 0.29, "sites": 6}}, {"charge": "0", "sites_by_where_its_carriers_lie": {"some trapped elsewhere in the film": 5, "on or beside the defect": 1}, "sites_where_it_is_the_lowest_of_the_charges_tried_somewhere_in_the_gap": 6, "sites_by_unpaired_electrons": {"1": 6}, "sites_by_element_with_most_spin": {"Nb": 6}, "the_guests_spin_and_bonds_are_of": "the 1 of these sites with no carrier elsewhere", "spin_on_the_added_Li_where_the_state_has_unpaired_electrons": {"mean": 0.0, "sites": 1}, "bonds_of_the_added_Li": {"O": {"mean_number": 4.0, "mean_length_angstrom": 2.01}}, "formation_energy_in_r2scan_ev": {"mean": -1.74, "standard_deviation": 0.3, "sites": 6}}], "film": {"cells": 6, "atoms_in_a_cell": {"Nb": 30, "O": 75}, "atoms_of_all_its_cells_by_number_of_bonds_in_r2scan": {"Nb": {"4": 2, "5": 55, "6": 112, "7": 11}, "O": {"1": 3, "2": 316, "3": 127, "4": 4}}, "density_in_r2scan_rvv10_g_per_cm3": 4.32, "static_dielectric_constant_in_r2scan": 28.46, "electronic_dielectric_constant_in_r2scan": 4.97, "gap_in_hse06_ev": 4.31, "gap_in_r2scan_ev": 3.21, "cells_found_to_trap_one_hole_stably_with_nothing_added_in_hse06": "6 of 6", "level_of_that_hole_above_valence_edge_in_hse06_ev": {"mean": 1.13, "standard_deviation": 0.15, "sites": 6}, "cells_found_to_trap_one_electron_stably_with_nothing_added_in_hse06": "6 of 6", "level_of_that_electron_above_valence_edge_in_hse06_ev": {"mean": 3.94, "standard_deviation": 0.12, "sites": 6}}, "notes_on_the_results": {"warnings": ["A later check found that this learned potential's quench tends to leave Nb₂O₅ too open. We haven't tested how that affects the defects."]}, "run_times": ["a batch of r²SCAN relaxations in our DFT code, 50 runs (105 to 106 atoms): 14 to 798 s each on 16 vCPUs (AMD EPYC).", "a batch of HSE06 relaxations in our DFT code, 28 runs (105 to 106 atoms): 40 to 843 s each on 16 vCPUs (AMD EPYC).", "a batch of HSE06 single points in our DFT code (106 atoms): 43 s on 16 vCPUs (AMD EPYC)."]}